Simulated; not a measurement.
{"formula": "La3SnO6", "space_group": "R-3", "property": "spin–orbit splittings at the band edges", "method": {"name": "r²SCAN with spin–orbit coupling", "program": "dft", "known_error": "In our tests on 11 semiconductors with no atom heavier than tellurium, r²SCAN's split-off energies were typically 5% under the measured ones (in Carrier and Wei, arXiv:cond-mat/0403409), while its gaps are usually too narrow, and its spin splittings have had only one test against measurement (Sakano et al., arXiv:1205.3005)."}, "notes": ["The bands, and so the gap, were made self-consistent with spin–orbit coupling, with no atom moved.", "The crystal has an inversion, which with time reversal keeps every level twofold, so no band's spins are split.", "Coordinates of k are in the reciprocal axes of the conventional cell.", "The remaining notes are on the crystal's structure and ground state.", "The gap in r²SCAN is typically 20 to 30% too narrow, by our tests."], "structure": {"cell": {"a": 10.299, "c": 11.44}, "sites": [["La", "18f", 0.0394, 0.2662, 0.203], ["Sn", "3a", 0, 0, 0], ["Sn", "3b", 0, 0, 0.5], ["O", "18f", 0.0274, 0.1756, 0.8899], ["O", "18f", 0.0363, 0.2359, 0.4068]], "relaxed_in": "r²SCAN", "starting_structure": "a calculated one from the Alexandria database"}, "values": {"r²SCAN_gap_without_the_coupling_eV": 2.57, "r²SCAN_gap_with_the_coupling_eV": 2.56, "valence_top_at": "zone-boundary point k = (0, 1, 0.5)", "conduction_bottom_at": "near k = (0, 0, 0.44)", "valence_spin_splitting_meV": 0, "valence_spin_splitting_coefficient_α_eV_Å": 0, "conduction_spin_splitting_meV": 0, "conduction_spin_splitting_coefficient_α_eV_Å": 0}, "ground_state": {"method": "r²SCAN", "program": "dft", "energy_above_hull_meV_per_atom": 104, "magnetic_order": "none"}, "notes_on_the_results": {"notes": ["Without the coupling, neither edge is a threefold level that lies clear of the other bands, so no split-off energy is given."]}, "run_times": {"this_property": ["r²SCAN+SOC single point with band energies (20 atoms, 32 k-points, with a search for the band edges over many further k-points): 24 s on 16 vCPUs (AMD EPYC)."]}}